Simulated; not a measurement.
{"formula": "Ba2Fe2OSe2F2", "space_group": "I4/mmm", "property": "magnetic ground state among collinear orders", "method": {"name": "r²SCAN", "program": "dft", "known_error": "On insulators without a U in our tests, it told rightly whether a magnet has a net moment or is an antiferromagnet in 124 of 135, missed measured ordered moments by 0.4 μB on average, and gave an order to 9 of 22 that really have none. Its competing phases and elements may have used one too. Put on one zero, their energies agreed within 0.13 meV per atom in nine of ten, but about one magnetic run in fifty ended in another state."}, "notes": ["The moments are spins alone, and a site's is that within a sphere whose radius is about 0.4 of its atom's shortest bond.", "r²SCAN puts the magnetic metals Cr, Fe and Co too low in energy beside many of their compounds, so this crystal's energy above the hull may be too high."], "caution": "Some of these results are doubtful; see the notes after them.", "structure": {"cell": {"a": 4.175, "c": 19.726}, "sites": [["Ba", "4e", 0, 0, 0.1695], ["Fe", "4c", 0, 0.5, 0], ["O", "2a", 0, 0, 0], ["Se", "4e", 0, 0, 0.4116], ["F", "4d", 0, 0.5, 0.25]], "relaxed_in": "r²SCAN", "starting_structure": "a measured one from the Crystallography Open Database"}, "values": {"magnetic_order": "antiferromagnetic", "kind_of_order_is_decided_in_this_method": true, "net_moment_μB_per_formula_unit": 0.0, "site_moments_μB": {"Fe": [3.28, -3.28], "Se": [0.12, -0.12, 0.0]}, "list_of_orders": [{"order": "the ground state's order (spins opposed in half of the Fe–Fe pairs at 2.95 Å, half at 4.17 Å and half at 9.86 Å)", "energy_meV_per_magnetic_atom": -51}, {"order": "spins opposed in half of the Fe–Fe pairs at 2.95 Å, all at 4.17 Å and none at 9.86 Å", "energy_meV_per_magnetic_atom": -34}, {"order": "spins opposed in half of the Fe–Fe pairs at 2.95 Å, all at 4.17 Å and all at 9.86 Å", "energy_meV_per_magnetic_atom": -34}, {"order": "spins opposed in all of the Fe–Fe pairs at 2.95 Å, none at 4.17 Å and none at 9.86 Å", "energy_meV_per_magnetic_atom": -4.9}, {"order": "parallel spins", "energy_meV_per_magnetic_atom": 0}]}, "ground_state": {"method": "r²SCAN", "program": "dft", "energy_above_hull_meV_per_atom": 31}, "notes_on_the_results": {"notes": ["By their coarse meshes of k-points, the list's energies can be several meV off.", "Spins are opposed in half of the Fe–Fe pairs at 2.95 Å and in half at 4.17 Å. The pairs that O bridges at over 140° are Fe–O–Fe at 4.17 Å (180°), all opposed.", "This is the lowest state found from nine collinear starts. The list's distances and energies, per Fe, are from rougher runs with fewer k-points, on the structure relaxed from parallel spins. With the full k-points, and relaxed only where that promised a gain, this state lies 51 meV per Fe below parallel spins. Relaxing this order promised next to no gain, so its structure is the one to which the parallel start relaxed. The list leaves out further states, from −16.7 up. In the list, the state at 0 is a metal.", "Without a U, the gap in r²SCAN of a compound with moments on an open d shell can be several times too narrow."]}}